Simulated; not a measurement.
{"material": "amorphous Al₉₅La₅ oxynitride with 50% N", "nominal_atomic_percent": {"Al": 43.18, "La": 2.27, "N": 27.27, "O": 27.27}, "how_its_cells_were_made": "The learned potential PET-MAD-S 1.6 cooled 6 melts of about 99 atoms (starting temperature 3300 to 3900 K) at 73 to 86 K/ps, with its pressure corrected to DFT's, to 45% of their starting temperature, and then to 300 K in a few ps. VASP, in r²SCAN+rVV10 without spin, then relaxed each glass's atoms and volume at 0 K. Springs kept the hot anions from pairing. So fast a quench leaves more disorder than a real glass has, and the composition may really crystallise or unmix.", "cell": "Number 2 of 6. One cell's values scatter about the glass's.", "atoms_in_the_cell": {"Al": 43, "La": 2, "N": 27, "O": 27}, "structure": {"method": "A learned potential's quench, last relaxed in r²SCAN+rVV10 by our DFT code.", "cubic_cell_side_angstrom": 10.314, "positions_angstrom": {"Al": [[8.83, 6.31, 3.97], [9.3, 5.13, 0.65], [6.46, 5.27, 0.71], [7.85, 3.95, 3.16], [5.6, 0.42, 0.69], [0.85, 3.76, 9.68], [4.33, 9.82, 5.92], [3.08, 7.12, 6.79], [4.29, 5.65, 4.79], [9.53, 1.17, 3.29], [3.29, 7.89, 3.72], [8.94, 2.15, 5.91], [2.0, 9.53, 7.96], [5.67, 3.18, 9.25], [5.36, 2.9, 2.4], [6.45, 6.75, 3.46], [1.48, 1.16, 9.56], [9.35, 10.04, 8.07], [0.94, 9.15, 2.55], [5.55, 8.24, 1.31], [3.4, 4.32, 7.48], [8.47, 9.63, 0.89], [7.98, 2.39, 0.68], [4.08, 0.18, 3.25], [1.67, 0.61, 5.09], [0.93, 7.24, 0.99], [3.92, 1.08, 7.95], [0.15, 3.76, 3.05], [2.24, 1.65, 1.91], [7.99, 7.53, 9.12], [3.21, 9.2, 0.3], [9.19, 9.19, 4.86], [6.61, 1.26, 5.08], [0.95, 3.26, 6.96], [7.01, 0.59, 8.48], [5.36, 8.7, 8.3], [10.29, 7.36, 6.83], [2.81, 3.38, 4.3], [5.96, 3.8, 4.93], [1.91, 6.34, 8.92], [8.71, 2.98, 8.4], [6.97, 9.57, 3.61], [1.29, 6.17, 4.18]], "La": [[3.23, 5.42, 1.38], [7.45, 5.52, 6.91]], "N": [[6.94, 3.66, 1.58], [2.79, 6.57, 5.1], [7.17, 5.23, 4.35], [10.1, 6.54, 5.2], [5.05, 9.09, 10.1], [8.5, 1.28, 7.63], [9.25, 5.1, 2.53], [5.45, 10.3, 4.5], [1.71, 4.52, 3.41], [6.79, 9.58, 1.78], [2.99, 0.19, 9.27], [7.88, 7.96, 3.97], [8.19, 0.46, 4.58], [2.76, 0.39, 6.62], [5.52, 0.16, 7.48], [6.54, 1.64, 9.95], [5.72, 6.52, 1.78], [0.74, 5.56, 0.26], [1.67, 7.42, 2.76], [2.49, 7.5, 0.05], [1.58, 7.74, 7.61], [1.62, 4.59, 8.21], [9.29, 3.43, 10.13], [8.13, 9.39, 9.36], [4.45, 4.1, 3.68], [0.31, 10.03, 3.97], [4.38, 1.41, 1.82]], "O": [[9.15, 6.77, 8.03], [6.52, 7.36, 8.18], [0.58, 2.13, 2.52], [8.79, 1.0, 1.56], [9.41, 3.7, 6.88], [7.92, 6.16, 0.04], [3.03, 9.48, 4.44], [0.46, 1.87, 5.74], [5.04, 4.78, 6.17], [1.97, 10.21, 1.5], [4.98, 7.2, 4.24], [6.99, 2.74, 6.0], [0.74, 2.29, 8.47], [4.1, 8.86, 2.27], [4.32, 8.32, 6.88], [9.97, 8.59, 1.32], [4.28, 2.84, 8.19], [5.01, 4.46, 10.31], [9.55, 9.03, 6.6], [2.58, 3.5, 6.05], [7.1, 3.89, 8.5], [3.65, 6.01, 8.03], [1.91, 2.56, 0.38], [9.08, 2.9, 4.0], [2.72, 1.61, 3.83], [6.44, 2.48, 3.73], [0.55, 10.07, 8.9]]}}, "density": {"method": "The volume that VASP's r²SCAN+rVV10 gave after the learned potential's quench.", "known_error": "It was 4% from the measured density (root mean square) in 45 oxide glasses and dense films.", "g_per_cm3": 3.4}, "thermal_conductivity": {"method": "Calculated by the harmonic theory of Allen and Feldman, in r²SCAN+rVV10 without spin, by our plane-wave PAW DFT code. That relaxed the cell's atoms again at its volume, to 0.003 eV/Å, and found its force constants by perturbation theory, at 500 eV and Γ. They were interpolated to 4×4×4 wavevectors, with the long-ranged forces of the Born charges. A mode's diffusivity sums its couplings to the others by the heat flux, and we gave that sum's delta function a Gaussian's standard deviation of 1.6 meV, which is four spacings of the lower half of the modes. The modes have Bose–Einstein statistics, and the structure is frozen at every temperature. Anharmonicity, the long free paths of sound waves, any electrons' heat and a film's interfaces are left out.", "known_error": "It usually reads low, and it failed its check on films. For about 55 bulk oxide glasses at room temperature, it gave a median 0.8 of the measured value, and 0.65 to 1.1 for eight in ten. About a quarter of those were measured as diffusivities, which we multiplied by our own heat capacities. For 19 oxide and nitride films the median was 0.8 too, but that range was 0.5 to 1.6, and it predicted the changes between one laboratory's films no better than assuming none. In–Zn and In–Ga–Zn oxides read 0.45 to 0.75, and no oxide of Hf or Zr could be checked. Other temperatures are nearly unchecked, and the cold values can be much lower still, as Si₃N₄'s was at 100 K.", "at_300_k_w_per_m_k": 1.41, "along_x_y_and_z_at_300_k_w_per_m_k": [1.42, 1.47, 1.33], "by_temperature_w_per_m_k": {"100 K": 0.499, "150 K": 0.826, "200 K": 1.08, "250 K": 1.27, "300 K": 1.41, "400 K": 1.59, "500 K": 1.69, "600 K": 1.75}}, "dielectric_response": {"method": "Perturbation theory in r²SCAN+rVV10 by our DFT code, on a shifted 2×2×2 mesh, with the ions' part from the harmonic modes at Γ. One soft mode can dominate that part in a cell.", "known_error": "These weren't themselves checked against measurements. In 356 oxide cells both constants were a median 2% above those of a method in VASP, whose static constant erred by about 25% against measured oxides. That one was 1.6 to 1.8 times too high for five of nine films with much La or Zr, and only 0.4 to 0.6 of the four highest measured constants, those of Nb₂O₅, SrTa₂O₆, LaLuO₃ and a bismuth borate.", "electronic_dielectric_constant": 3.78, "static_dielectric_constant": 10.5, "mean_born_charges_e": {"Al": 2.66, "La": 4.0, "N": -2.42, "O": -2.11}}, "run_times": ["r²SCAN+rVV10 relaxation, perturbation theory with a field and Allen–Feldman sums in our DFT code (99 atoms): 289 s on 16 vCPUs (AMD EPYC)."]}